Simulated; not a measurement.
{"formula": "NdPS", "space_group": "Pnma", "property": "self-trapping of a carrier as a small polaron", "of": {"carrier": "electron"}, "method": {"name": "r²SCAN supercell at one k-point, searched from several distortions in PBEsol, with the carrier's self-interaction avoided by taking its energy from an orbital of the distorted, neutral cell and its forces from a run with a twentieth of it, and corrected for the cell's size", "program": "VASP 6.6.1, with our DFT code for the permittivities, and pydefect 0.10.1 for the correction", "known_error": "In 34 cases in oxides and halides, of which only three were free holes, it agreed with measurement on whether a carrier traps itself."}, "notes": ["A starting distortion around a single atom was calculated for Nd, and for no other element. The 4f shell of Nd is frozen, so the electron can't go into it here. If it does in the real crystal, it is trapped more deeply.", "Only a few of the crystal's bonds and sites were distorted, so a trap elsewhere isn't ruled out.", "The remaining notes are on the crystal's structure and ground state.", "Nd is calculated as trivalent, with its 4f electrons held in the core, so their moment and levels are left out. Its PAW file is pslibrary's, regenerated with an added f projector that was set by agreement with VASP."], "caution": "The crystal's structure or ground state is in some doubt; see the notes after the results.", "structure": {"cell": {"a": 5.586, "b": 5.517, "c": 17.196}, "sites": [["Nd", "4c", 0.0164, 0.25, 0.148], ["Nd", "4c", 0.483, 0.25, 0.8626], ["P", "8d", 0.1949, 0.5451, 0.9972], ["S", "4c", 0.0124, 0.25, 0.3175], ["S", "4c", 0.4844, 0.25, 0.6894]], "relaxed_in": "r²SCAN", "starting_structure": "a calculated one from the Materials Project"}, "values": {"trapping_energy_eV": 0.0}, "ground_state": {"method": "r²SCAN", "program": "our DFT code", "energy_above_hull_meV_per_atom": 0, "magnetic_order_without_4f_moments": "none"}, "notes_on_the_results": {"notes": ["The supercell has 96 atoms, and its images lie 11.2 Å apart. In that cell, at one mean-value k-point, away from Γ, VASP relaxed three starting distortions with PBEsol, in which none bound the electron, and then the likeliest that hadn't stayed localised with r²SCAN. In r²SCAN, at that k-point, the undistorted cell's lowest empty orbital is 87% on Nd, 6% on S and 6% on P, counting only what lies within spheres about the atoms, which would miss much of it if it is s-like.", "No self-trapped electron was found. Held on and around one P (one with 4 Nd and 2 P neighbours), it costs 0.63 eV more than a free electron at the conduction-band bottom, and is on the verge of spreading out. So the trapping energy is given as 0. A large polaron, wider than the cell, isn't ruled out.", "The remaining notes are on the crystal's structure and ground state.", "Learned potentials relaxed some other structures of this formula and put them higher, and DFT didn't calculate them, so one may still be lower.", "In r²SCAN, a gap as narrow as this crystal's is often half the real one, or less."]}, "run_times": {"this_property": ["Our DFT code, r²SCAN single point (24 atoms, 18 k-points): 12 s on 4 vCPUs (AMD EPYC).", "Our DFT code, r²SCAN DFPT Γ-point phonons, permittivity and Born charges with their ground state (24 atoms, 50 k-points, 6×6×6 k-mesh for the field's response in a reduced basis): 22 min on 16 vCPUs (AMD EPYC).", "pydefect, finite-size charge corrections, 2 runs: 4 to 10 s each on 4 vCPUs (AMD EPYC)."]}}